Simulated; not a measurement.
{"formula": "Ga2VMoO6", "space_group": "C2/c", "property": "surface energy and band edges", "of": {"face": "(1 1 0)", "termination": "O, with V at 0.50 Å beneath it as cut"}, "method": {"name": "r²SCAN+U (U = 1 eV on V and 2.7 eV on Mo) on a slab, with HSE06 for the band edges that are marked so", "program": "dft", "known_error": "Magnets with a gap are untested, and on ten faces of other crystals ionisation energies were on average 0.8 eV too low in r²SCAN and 0.4 eV off in HSE06, and up to 1.7 and 1.1 too low. No slab in those tests had a U."}, "notes": ["The slab was started in the crystal's magnetic order, and no other was tried at the face.", "The band edges are the crystal's own, and leave out the face's states in the gap.", "The moments are sizes, for each element's outermost atoms, however deep those lie. Each is within a sphere whose radius is about 0.4 of its atom's shortest bond, so a change in that bond at the face changes the value by that alone.", "The cut breaks 10.7 V–O (2.14 to 2.15 Å) and 5.4 Mo–O (2.14 Å) bonds per nm², for the two new faces together.", "The slab is bare and stoichiometric. A learned potential (PET-OMat) chose its cut and starting positions, from which r²SCAN+U relaxed it, with its middle held. A reconstruction may have been missed.", "The remaining notes are on the crystal's structure and ground state.", "The gap in r²SCAN+U may be too narrow, but a U on Mo or W can also open a gap in a crystal that is really a metal.", "r²SCAN+U can choose the wrong magnetic order, or give one to a crystal that really has none."], "caution": "Some of these results are doubtful; see the notes after them.", "values": {"surface_energy_J_per_m2": 1.13, "ionisation_energy_eV": 5.86, "electron_affinity_eV": 4.08, "ionisation_energy_hse06_eV": 5.72, "electron_affinity_hse06_eV": 3.48, "gap_at_face_eV": 0.96, "filled_surface_states_above_valence_top_eV": 0.82, "tensile_surface_stress_averaged_over_directions_N_per_m": -0.4, "outer_atoms_move_out_from_slab_middle_A": {"O": -0.01}, "moment_within_spheres_of_topmost_atoms_μB": {"V": 1.4, "Mo": 1.59}, "their_moment_within_spheres_in_the_crystal_μB": {"V": 1.51, "Mo": 1.77}}, "structure": {"cell": {"a": 10.838, "b": 8.887, "c": 5.553, "beta": 112.55}, "sites": [["Ga", "8f", 0.2086, 0.0864, 0.1925], ["V", "4e", 0, 0.4018, 0.25], ["Mo", "4e", 0, 0.7623, 0.25], ["O", "8f", 0.1074, 0.2574, 0.1627], ["O", "8f", 0.1066, 0.4184, 0.6642], ["O", "8f", 0.1497, 0.0679, 0.8332]], "relaxed_in": "r²SCAN+U (U = 1 eV on V and 2.7 eV on Mo)", "starting_structure": "a calculated one from the Alexandria database", "slab": {"atoms": 120, "thickness_A": 19.9, "surface_cell": {"a": 7.57, "b": 10.14, "gamma": 103.9}}}, "ground_state": {"method": "r²SCAN+U", "program": "dft", "energy_above_hull_meV_per_atom": 92, "magnetic_order": "antiferromagnetic", "kind_of_order_is_decided_in_this_method": false}, "notes_on_the_results": {"notes": ["In HSE06 the crystal and the slab may have their open shells in different states, so its band edges are less sure.", "In the slab's middle, the orbitals that have a U started from the crystal's own filling. Near its faces they went on from a thinner slab's, which had started from that too. The free atoms were slightly shaken. Some or all of the outer Mo ions ended in another filling than the crystal's. The outer ions' other fillings weren't searched, and one may lie lower.", "The remaining notes are on the crystal's structure and ground state.", "In its magnetic order, a distortion strains the crystal by up to 0.4% and shifts atoms by up to 0.03 Å, which is averaged out in the structure that is given."]}, "run_times": {"this_property": ["The learned potential PET-OMat, first guess at the structure, which DFT may not use (40 atoms): 14 s on 4 vCPUs (Intel Xeon).", "The learned potential PET-OMat, screening and relaxations of candidate slabs, 6 runs: from 9 s (at most 96 atoms) to 9.3 min (at most 200 atoms, 8 faces) on 16 vCPUs, summing to 24 min.", "r²SCAN+U relaxation in a fixed cell, 9 runs (spin-polarised): from 62 s (40 atoms, 30 k-points, 6 steps) to 16 min (160 atoms, 4 k-points, cell with vacuum, 9 steps) on 16 vCPUs, summing to 53 min.", "r²SCAN+U single point, 13 runs (spin-polarised): from 23 s (40 atoms, 20 k-points) to 8.2 min (160 atoms, 4 k-points, cell with vacuum) on 16 vCPUs, summing to 31 min.", "r²SCAN+U single point with band energies, 4 runs (spin-polarised): from 15 s (40 atoms, 18 k-points, bands at 1 k-point) to 15 min (160 atoms, 4 k-points, bands at 14 k-points, cell with vacuum) on 16 vCPUs (Intel Xeon), summing to 40 min.", "HSE06 single point with band energies, 2 runs (40 atoms, 18 k-points, bands at 3 k-points, spin-polarised): 1.7 to 3.0 min each on 32 vCPUs (Intel Xeon).", "PBEsol+U single point, 2 runs (40 atoms, 6 k-points, spin-polarised): 15 to 19 s each on 4 vCPUs (AMD EPYC).", "PBEsol+U search for the lowest filling of the orbitals (40 atoms, 6 k-points, spin-polarised, light settings): 3.0 min on 4 vCPUs (AMD EPYC).", "HSE06 single point, 3 runs (spin-polarised, cell with vacuum): from 65 min (80 atoms, 2 k-points) to 5.8 h (120 atoms, 4 k-points) on 32 vCPUs (Intel Xeon), summing to 10 h.", "Together these used 373 vCPU-hours.", "These runs were for 3 cuts of its faces together."]}}